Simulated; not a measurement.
{"formula": "BaIn2", "space_group": "Imma", "property": "phonon spectrum", "method": {"name": "harmonic phonons by finite displacements in r²SCAN", "program": "The DFT code for the forces and phonopy 4.13 for the interpolation, with our own scripts for the force constants and sums", "known_error": "In our tests on crystals that r²SCAN makes metals without moments, the entropy at 298 K was typically 2% from the measured one and at worst 13% too low (13 crystals), the highest optical frequency at Γ, without any longitudinal shift, typically 4% and at worst 14% (14), and the zone's boundary wasn't tested."}, "notes": ["The force constants are from frozen waves at 5 distinct wavevectors, on a superlattice that is at least 10 Å across.", "The electrons are smeared by 0.15 eV, which weakens any anomaly that comes from the Fermi surface.", "The sums over the modes are given whether or not the crystal survives to each temperature, and leave out anharmonicity, thermal expansion and the electrons' part.", "The k-points can move a metal's low modes far: in our tests a denser mesh raised one by half in one metal, and made a large imaginary one real in another.", "An instability that the Fermi surface causes between the calculated wavevectors could be missed, as could a weak one to a uniform strain.", "The Debye temperature is that of a Debye spectrum with the same mean frequency, and can lie far from the usual one, which rests on the sound waves.", "The dispersion's lines are in the reciprocal axes of the conventional cell, and run from Γ up to the wave that doubles the primitive cell. A point with * is interpolated, which is least sure for the lowest branches, and can make a real mode imaginary.", "Wavevectors q are in the reciprocal axes of the conventional cell."], "caution": "The crystal's structure or ground state is in some doubt; see the notes after the results.", "structure": {"cell": {"a": 5.28, "b": 8.61, "c": 8.606}, "sites": [["Ba", "4e", 0, 0.25, 0.0479], ["In", "8h", 0, 0.0686, 0.6609]], "relaxed_in": "r²SCAN", "starting_structure": "a calculated one from the Materials Project"}, "values": {"has_imaginary_modes": false, "highest_frequency_cm-1": 137, "optical_frequencies_at_gamma_cm-1": [61, 63, 73, 75, 81, 82, 82, 94, 104, 106, 113, 118, 124, 135, 137], "frequencies_at_zone_boundary_cm-1": {"q = (0, 1/2, 1/2)": [37, 41, 47, 62, 64, 73, 74, 74, 81, 90, 90, 94, 104, 114, 128, 129, 131, 136], "q = (0, 0, 1)": [50, 52, 62, 64, 68, 68, 70, 76, 79, 87, 102, 102, 103, 110, 117, 133, 137, 137], "q = (1/2, 1/2, 0)": [52, 52, 62, 62, 66, 66, 73, 73, 82, 82, 100, 100, 112, 112, 118, 118, 134, 134], "q = (1/2, 0, 1/2)": [55, 55, 55, 59, 62, 71, 73, 74, 75, 81, 105, 109, 115, 115, 116, 119, 130, 137]}, "dispersion_cm-1": {"(ζ, 0, 0)": {"ζ = 0": [0, 0, 0, 61, 63, 73, 75, 81, 82, 82, 93, 104, 106, 113, 118, 124, 135, 137], "ζ = 1/4*": [29, 33, 49, 62, 63, 66, 72, 81, 82, 90, 92, 101, 106, 109, 112, 131, 133, 137], "ζ = 1/2*": [51, 54, 59, 61, 66, 71, 74, 76, 79, 80, 99, 102, 111, 112, 114, 124, 134, 136], "ζ = 3/4*": [58, 59, 60, 65, 68, 70, 71, 71, 73, 80, 103, 106, 107, 115, 118, 128, 132, 135], "ζ = 1": [50, 52, 62, 64, 68, 68, 70, 76, 79, 87, 102, 102, 103, 110, 117, 133, 137, 137]}, "(0, ζ, 0)": {"ζ = 0": [0, 0, 0, 61, 63, 73, 75, 81, 82, 82, 93, 104, 106, 113, 118, 124, 135, 137], "ζ = 1/4*": [16, 20, 32, 60, 63, 72, 74, 75, 82, 87, 93, 103, 107, 114, 117, 126, 135, 137], "ζ = 1/2*": [32, 37, 58, 59, 66, 69, 70, 71, 83, 86, 91, 103, 107, 115, 116, 128, 135, 136], "ζ = 3/4*": [45, 49, 60, 66, 66, 69, 70, 77, 80, 88, 91, 103, 105, 114, 116, 132, 136, 137], "ζ = 1": [50, 52, 62, 64, 68, 68, 70, 76, 79, 87, 102, 102, 103, 110, 117, 133, 137, 137]}, "(0, 0, ζ)": {"ζ = 0": [0, 0, 0, 61, 63, 73, 75, 81, 82, 82, 93, 104, 106, 113, 118, 124, 135, 137], "ζ = 1/4*": [18, 22, 29, 60, 63, 71, 73, 74, 85, 85, 95, 104, 105, 112, 121, 126, 134, 137], "ζ = 1/2*": [35, 39, 53, 62, 63, 66, 68, 74, 83, 89, 95, 103, 104, 111, 129, 129, 130, 137], "ζ = 3/4*": [48, 50, 59, 60, 65, 69, 72, 78, 79, 91, 91, 102, 104, 109, 124, 132, 135, 137], "ζ = 1": [50, 52, 62, 64, 68, 68, 70, 76, 79, 87, 102, 102, 103, 110, 117, 133, 137, 137]}}, "density_of_states": {"bin_width_cm-1": 10, "percent_of_modes": [0, 0, 1, 2, 5, 9, 14, 15, 9, 5, 10, 10, 7, 12]}, "mean_frequency_cm-1": 88, "mean_frequency_by_element_cm-1": {"Ba": 76, "In": 94}, "debye_temperature_of_the_mean_frequency_K": 169, "widest_gap_cm-1": 0, "zero_point_energy_meV_per_atom": 16.4, "vibrational_free_energy_meV_per_atom": {"50 K": 15, "100 K": 6, "200 K": -26, "298 K": -70, "600 K": -251, "1000 K": -550}, "vibrational_entropy_J_per_K_mol_atoms": {"50 K": 9.4, "100 K": 22.4, "200 K": 38.4, "298 K": 48.1, "600 K": 65.4, "1000 K": 78.1}, "isochoric_heat_capacity_J_per_K_mol_atoms": {"50 K": 15.1, "100 K": 21.6, "200 K": 24.0, "298 K": 24.5, "600 K": 24.8, "1000 K": 24.9}, "isochoric_specific_heat_at_298_K_J_per_g_K": 0.201, "mean_on_site_force_constant_N_per_m": {"Ba": 50, "In": 66}, "rms_displacement_along_one_axis_at_298_K_Å": {"Ba": 0.116, "In": 0.11}, "rms_displacement_along_one_axis_at_0_K_Å": {"Ba": 0.043, "In": 0.042}, "rms_displacement_by_axis_at_298_K_Å": {"Ba": {"a": 0.114, "b": 0.112, "c": 0.122}, "In": {"a": 0.105, "b": 0.116, "c": 0.106}}}, "ground_state": {"method": "r²SCAN", "program": "dft", "energy_above_hull_meV_per_atom": 0, "magnetic_order": "none"}, "notes_on_the_results": {"notes": ["The zone's boundary is listed only where a wave doubles the cell. The softest mode there has 72% of its kinetic energy on In and 28% on Ba. In moves furthest.", "The spectrum has no gap wider than 6 cm⁻¹.", "The remaining notes are on the crystal's structure and ground state.", "Learned potentials relaxed some other structures of this formula and put them higher, and DFT didn't calculate them, so one may still be lower."]}, "run_times": {"this_property": ["r²SCAN single point, 27 runs: from 11 s (6 atoms, 504 k-points) to 73 s (12 atoms, 252 k-points) on 16 vCPUs, summing to 13 min.", "phonopy, phonon spectrum and thermal properties from given force constants (6 atoms): 2 s on 4 vCPUs (Intel Xeon).", "phonopy, phonon density of states from given force constants (6 atoms): 2 s on 4 vCPUs (Intel Xeon).", "phonopy, phonon dispersion from given force constants (6 atoms): 2 s on 4 vCPUs (Intel Xeon).", "Together these used 3.6 vCPU-hours."]}}